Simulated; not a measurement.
{"formula": "Zn2P2S6", "space_group": "C2/m", "property": "relaxed structure and ground state", "method": {"name": "LDA", "program": "dft", "in_general": "The crystal is relaxed with density functional theory in a plane-wave PAW code, using LDA, the local density approximation, with spin. DFT starts from a learned potential's guess (PET-MAD or PET-OMat) where that lies near the starting structure, and from the starting structure too where the guess goes far. A few collinear magnetic orders are tried wherever a moment survives, and the relaxation keeps the starting symmetry unless such an order lowers it. All this is at 0 K, for perfectly ordered crystals, without zero-point energy, spin–orbit coupling, a Hubbard U or long-range dispersion forces.", "caveats": ["Its PAW files were made for PBE, and in tests two programs' LDA formation energies typically differed by 0.01 eV per atom, and by 0.02 in oxides."]}, "notes": ["Its formula, as written here, counts as 2 formula units."], "values": {"volume_Å3_per_atom": 18.67, "density_g_per_cm3": 3.43, "formation_energy_eV_per_atom": -0.45, "band_gap_eV": 1.97, "least_direct_gap_eV": 2.19, "magnetic_order": "none"}, "structure": {"cell": {"a": 5.85, "b": 10.135, "c": 6.586, "beta": 107.02}, "sites": [["Zn", "4g", 0, 0.1675, 0], ["P", "4i", 0.4421, 0, 0.8264], ["S", "4i", 0.2465, 0, 0.2506], ["S", "8j", 0.2514, 0.3318, 0.2515]], "relaxed_in": "LDA", "starting_structure": "a calculated one from the Materials Project", "before_relaxation": {"space_group": "C2/m", "cell": {"a": 6.011, "b": 10.41, "c": 7.493, "beta": 105.37}, "sites": [["Zn", "4g", 0, 0.167, 0], ["P", "4i", 0.4493, 0, 0.847], ["S", "4i", 0.245, 0, 0.2236], ["S", "8j", 0.2384, 0.3355, 0.2238]]}}, "notes_on_the_results": {"notes": ["Relaxed Zn₂P₂S₆ (its formula unit is taken as ZnPS₃): space group C2/m, 10 atoms in the primitive cell, 18.67 Å³ per atom, 3.43 g/cm³", "Neighbours: Zn has 6 S (4 at 2.50 and 2 at 2.51 Å) [ZnS₆ octahedron, angles 84 to 96°]. P has 3 S at 2.03 Å and 1 P at 2.19 Å. S1 has 1 P at 2.03 Å and 2 Zn at 2.51 Å. S2 has 1 P at 2.03 Å and 2 Zn at 2.50 Å. The shortest Zn–Zn distance is 3.37 Å.", "The strongest bonds, judged by their lengths, form layers, and the shortest contact between those is P–S at 3.63 Å.", "Formation energy: −0.450 eV per atom, from hcp Zn (space group P6_3/mmc), black P (space group Cmce; measured enthalpies usually start from red P or else from white P, which lies higher) and orthorhombic S₈ (space group Fddd).", "Magnetism: no moments survive from a start with parallel spins.", "Band gap (LDA): 1.97 eV, indirect, from a point near k = (0.35, 0.97, −0.43) to Γ. The least direct gap is 2.19 eV, at a point near k = (0.29, 1, −0.31). Here k is in the reciprocal axes of the conventional cell."]}, "run_times": {"this_calculation": ["LDA single point (10 atoms, 48 k-points, spin-polarised): 6 s on 4 vCPUs (AMD EPYC).", "LDA relaxation (10 atoms, 48 k-points, 9 steps): 18 s on 4 vCPUs (AMD EPYC).", "LDA relaxation (10 atoms, 245 k-points, 2 steps): 6 s on 16 vCPUs (AMD EPYC).", "LDA single point with band energies, 4 runs (10 atoms, 48 k-points): from 4 s (bands at 17 k-points) to 9 s (bands at 119 k-points) on 4 vCPUs (AMD EPYC), summing to 24 s.", "Together these used 4.8 vCPU-minutes."]}}